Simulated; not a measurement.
{"formula": "BaIr4Sn6", "space_group": "I-42m", "property": "pair of antisites", "of": {"defect": "Ba and Sn on each other's sites", "charge": 0}, "method": {"name": "r²SCAN supercell, relaxed in a fixed cell", "program": "dft", "known_error": "It wasn't checked against measurement; in our tests larger cells changed it by up to 0.52 eV, and may change it by more where the two atoms aren't neighbours or leave their sites."}, "notes": ["Two nearby atoms of unlike elements, from among Ba, Ir and Sn, were exchanged in a supercell of 55 atoms that repeats every 10.1 Å, and all atoms were relaxed in the fixed cell.", "An element's sites are numbered in the order in which the structure lists them.", "The values leave out spin–orbit coupling."], "values": {"energy_to_exchange_two_nearby_atoms_eV": 2.96}, "structure": {"cell": {"a": 7.116, "c": 9.68}, "sites": [["Ba", "2a", 0, 0, 0], ["Ir", "8i", 0.1756, 0.1756, 0.4165], ["Sn", "4c", 0, 0.5, 0], ["Sn", "8i", 0.1729, 0.1729, 0.6976]], "relaxed_in": "r²SCAN", "starting_structure": "a calculated one from the Open Quantum Materials Database"}, "ground_state": {"method": "r²SCAN", "program": "dft", "energy_above_hull_meV_per_atom": 0, "magnetic_order": "none"}, "notes_on_the_results": {"notes": ["The cheapest pair that stays exchanged is Ba–Sn1 (3.56 Å), whose exchange takes 2.96 eV.", "The mean distance to the atoms that were nearest to each site goes from 3.44 to 3.42 Å with Sn on Ba's site (4 Ir, 7 Sn and 1 Ba, which end at 2.80 to 4.17 Å) and from 2.75 to 3.10 Å with Ba on Sn1's site (4 Ir, which end at 2.92 to 3.30 Å). Those atoms are each site's nearest before the swap, and needn't be so afterwards. The distances that shorten by 0.4 Å or more, to under 3.6 Å, are 2 Ir–Sn from 3.36 to 2.80 Å and 1 Ir–Ir from 3.53 to 3.07 Å.", "A learned potential (PET-OMat) gave DFT its first guesses, and found no other low minimum by pushing the atoms around this pair, leaving aside any in which it goes back. Also relaxed: Ba–Sn2 (3.41 Å), 0.46 eV higher; Ba–Sn2 (3.81 Å), 0.81 eV higher; Ir–Sn1 (2.75 Å), 1.02 eV higher; Ir–Sn2 (2.72 Å), 1.32 eV higher; Ir–Sn2 (2.61 Å), 1.43 eV higher; Ba–Ir (4.40 Å) from a pushed guess, 2.58 eV higher; Ba–Ir (4.40 Å) from its first guess, 5.11 eV higher. Part of that comparison is only on the relaxation's coarser k-points. Ba–Ir (3.36 Å) doesn't count, since on relaxing one of the two atoms goes back to its own site."]}, "run_times": {"this_property": ["The learned potential PET-OMat, relaxations of a supercell with an antisite pair, 2 runs (55 atoms): 45 s (7 defect positions) and 74 s (1 defect position) on 16 vCPUs (AMD EPYC).", "r²SCAN relaxation in a fixed cell, 11 runs (55 atoms, 18 k-points): from 95 s (6 steps) to 10 min (21 steps) on 16 vCPUs, summing to 43 min.", "r²SCAN single point, 21 runs: from 2.0 min (11 atoms, 675 k-points) to 13 min (55 atoms, 135 k-points) on 16 vCPUs (Intel Xeon), summing to 87 min.", "r²SCAN single point (11 atoms, 90 k-points): 30 s on 4 vCPUs (Intel Xeon).", "Together these used 35 vCPU-hours.", "Its runs, timed or not, include those on the perfect crystal."]}}